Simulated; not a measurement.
{"formula": "CsBiSnBr6", "space_group": "P312", "property": "electric field gradients and quadrupole couplings", "method": {"name": "r²SCAN+rVV10", "program": "dft", "known_error": "In our tests on 74 crystals, 83 quadrupole couplings of various elements lay typically 10% from the measured ones, and within 25% four times in five, though small ones can be far off."}, "notes": ["The gradients are for atoms at rest. Vzz is the tensor's principal value of largest size. A coupling is the size of eQVzz/h, for the isotope's tabulated quadrupole moment Q (Stone, IAEA, INDC(NDS)-0833, 2021, and for Bi arXiv:2503.19488). The gradients are calculated with harder PAW data than usual, which can change the gradients at elements other than Bi by about a tenth.", "Spin–orbit coupling is left out, which can move the gradients at and beside Bi and Sn. In our tests it moved some heavy elements' by next to nothing, and Bi's in Bi₂Se₃ by over half.", "The remaining notes are on the crystal's structure and ground state.", "Without spin–orbit coupling, the gap in r²SCAN+rVV10 of a compound of Pb, Bi or Po can be far wider than the real one, as it is in PbTe and Bi₂Te₃.", "With spin–orbit coupling a gap in r²SCAN+rVV10 is usually too narrow, so it needn't be nearer the real one than the gap without."], "caution": "Some of these results are doubtful; see the notes after them.", "values": {"sites": {"Cs": {"Vzz_1e21_V_per_m2": -0.48, "asymmetry": 0.0, "isotope": "133Cs", "quadrupole_coupling_size_MHz": 0.04, "highest_NQR_line_MHz": 0.009}, "Bi": {"Vzz_1e21_V_per_m2": -1.59, "asymmetry": 0.0, "Vzz_axis": "along c", "isotope": "209Bi", "quadrupole_coupling_size_MHz": 16.2, "highest_NQR_line_MHz": 2.7}, "Sn": {"Vzz_1e21_V_per_m2": -0.094, "asymmetry": 0.0}, "Br": {"Vzz_1e21_V_per_m2": -16.5, "asymmetry": 0.96, "isotope": "79Br", "quadrupole_coupling_size_MHz": 123, "highest_NQR_line_MHz": 70.5}}}, "structure": {"cell": {"a": 7.597, "c": 7.475}, "sites": [["Cs", "1a", 0, 0, 0], ["Bi", "1d", "1/3", "2/3", 0.5], ["Sn", "1f", "2/3", "1/3", 0.5], ["Br", "6l", 0.0106, 0.3907, 0.2685]], "relaxed_in": "r²SCAN+rVV10", "starting_structure": "a calculated one from the Alexandria database"}, "ground_state": {"method": "r²SCAN+rVV10", "program": "dft", "energy_above_hull_meV_per_atom": 58, "magnetic_order": "none"}, "notes_on_the_results": {"notes": ["By Löwdin's projections, Bi's p orbital along the axis of Vzz holds 0.66 electrons, and the two across it 0.66 each on average. These counts move charge from anions to cations, so they compare only between sites with like neighbours, and to about 0.03 electron. In our tests an imbalance of under 0.2 electron followed the gradient poorly.", "Where the asymmetry is near 1, Vzz's sign and axis say little."]}, "run_times": {"this_property": ["r²SCAN+rVV10 single point with electric field gradients (9 atoms, 5×5×5 k-mesh, 800 eV cutoff): 2.0 min on 4 vCPUs (Intel Xeon).", "r²SCAN+rVV10 single point (9 atoms, 5×5×5 k-mesh): 39 s on 4 vCPUs (Intel Xeon).", "Together these used 11 vCPU-minutes."]}}